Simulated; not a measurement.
{"conductor": "PdSi (MnP type)", "space_group": "Pnma (62)", "shape": "a free-standing (100) film with both faces ending in Si that, as cut, lies 0.97 Å above the next layer, of Pd", "atoms_in_the_bare_cut's_repeat": "Pd4Si4", "nominal_thickness_nm_at_r²SCAN's_lattice": 0.56, "series": ["The (100) films of PdSi (MnP type) with both faces ending in Si that, as cut, lies 0.97 Å above the next layer, of Pd"], "about": "The ballistic conductance counts the channels that are open along the current, with the atoms at rest. It's the most that this perfect periodic structure could pass, with ideal contacts, and isn't a resistivity: a real line conducts far less once it's longer than a mean free path, and roughness can scatter its surface's states most.", "method": "Plane-wave PAW DFT in VASP, in r²SCAN, PBEsol, RPBE and PBEsol+SOC, at 450 eV, with the datasets Si and Pd, about 15 Å of vacuum and no dipole correction. The structure is r²SCAN's, and in PBEsol and RPBE it's scaled evenly to that method's own bulk volume, without being relaxed again. PBEsol+SOC adds spin–orbit coupling to PBEsol's converged potential, without further self-consistency. The self-consistent run, which gives the work function, has a Gaussian smearing of 0.06 eV, and k-points that span 60 Å or more. In its fixed potential we took the bands and their slopes at 316 k-points in r²SCAN, on a mesh that is 2 times as fine near the Fermi level. Our own script then continued each level linearly across its cell of that mesh, found the chemical potential at 300 K, and averaged the number of open channels over the electrons' energies. The bulk's values are calculated likewise, along the same direction. The nominal thickness is that of a layer that holds the conductor's atoms at the bulk's mean volume for an atom. The excess energy is at 0 K, over as much of the bulk crystal as its atoms make. 1 fΩ m² is 10⁻¹⁵ Ω m², and one quantum is 77.5 µS.", "structure_found_by": "It's a flat cut through the crystal. It keeps r²SCAN's bulk lattice along its plane, in the shortest repeat. PBEsol relaxed all its atoms, both as cut and from a shaken start with no symmetry. The shaken one ended no lower, to within 5 meV, so r²SCAN then relaxed the other. Longer repeats and other packings weren't searched, so it needn't be the lowest form, and a real film might reconstruct or break up. r²SCAN's relaxation has 0.1 eV of smearing, and k-points that span 40 Å or more. With those it also tried a start with parallel moments and one with mixed signs. No moment of 0.1 μB stayed that lowers the cell by 3 meV, so the final runs start with no spin.", "tests": "Our sums gave free electrons' exact conductance within 1% in one, two and three dimensions, but they can miscount at a node or a small gap, usually upwards, unless the mesh there is very fine. Several metals' bulk conductances are within about 1% of those that a second code, our DFT code, gave by another method, and CoSi's and CuAl2's within 3%. A finer mesh moved most tested bulks' by at most about 1%. In seven films, of Cu, Ru, Mo, NiAl, MoP, CoSi and NbAs, a cutoff of 600 eV, 5 Å more vacuum, denser k-points or a finer mesh for the bands moved r²SCAN's conductance by at most 1.1%, its excess energy by 0.4% and its work function by 0.03 eV (0.7%). ", "lab_check": "The conductance hasn't been checked against measurements. The work functions missed our check, on 24 clean faces of ten elements, in films of 1.5 nm or more, against Derry, Kern and Worth's recommended values (as arXiv:1902.07811 quotes them). On average r²SCAN's were 0.28 eV (5.9%) off, PBEsol's 0.20 eV (4.2%) and RPBE's 0.41 eV (8.7%), mostly too low, where our mark was 5%. Their changes between faces were 38 to 43% off, against a mark of 35%, though about 89% had the right sign.", "results": {"r²SCAN": {"ballistic_conductance_along": {"[010]": {"in_quanta_of_2e2_over_h_per_nm_of_width": 3.24, "per_area_of_the_cross_section_per_fOhm_m2": 0.449, "the_bulk's_per_fOhm_m2": 0.491, "over_the_bulk's": 0.914, "quanta_with_the_chemical_potential_shifted_by_eV": {"-0.2": 2.75, "-0.1": 2.6, "+0.1": 3.35, "+0.2": 4.17}, "conductivity_over_the_bulk's_if_all_states_had_one_lifetime": 0.49}, "[001]": {"in_quanta_of_2e2_over_h_per_nm_of_width": 3.06, "per_area_of_the_cross_section_per_fOhm_m2": 0.423, "the_bulk's_per_fOhm_m2": 0.457, "over_the_bulk's": 0.927, "quanta_with_the_chemical_potential_shifted_by_eV": {"-0.2": 3.83, "-0.1": 3.28, "+0.1": 2.11, "+0.2": 2.58}, "conductivity_over_the_bulk's_if_all_states_had_one_lifetime": 0.392}}, "density_of_states_at_the_chemical_potential_per_eV_and_atom_of_the_conductor": 0.485, "the_bulk's_density_of_states": 0.25, "work_function_eV": 5.01, "excess_energy_eV_per_atom": 0.536, "excess_energy_per_nominal_surface_J_m2": 1.62}, "PBEsol": {"lengths_scaled_by": 0.9943, "ballistic_conductance_along": {"[010]": {"in_quanta_of_2e2_over_h_per_nm_of_width": 3.62, "per_area_of_the_cross_section_per_fOhm_m2": 0.505, "the_bulk's_per_fOhm_m2": 0.499, "over_the_bulk's": 1.01, "quanta_with_the_chemical_potential_shifted_by_eV": {"-0.2": 3.16, "-0.1": 3.0, "+0.1": 3.53, "+0.2": 3.95}, "conductivity_over_the_bulk's_if_all_states_had_one_lifetime": 0.578}, "[001]": {"in_quanta_of_2e2_over_h_per_nm_of_width": 3.32, "per_area_of_the_cross_section_per_fOhm_m2": 0.463, "the_bulk's_per_fOhm_m2": 0.463, "over_the_bulk's": 1.0, "quanta_with_the_chemical_potential_shifted_by_eV": {"-0.2": 4.31, "-0.1": 3.61, "+0.1": 2.34, "+0.2": 2.36}, "conductivity_over_the_bulk's_if_all_states_had_one_lifetime": 0.462}}, "density_of_states_at_the_chemical_potential_per_eV_and_atom_of_the_conductor": 0.5, "the_bulk's_density_of_states": 0.26, "work_function_eV": 5.01, "excess_energy_eV_per_atom": 0.58, "excess_energy_per_nominal_surface_J_m2": 1.78}, "RPBE": {"lengths_scaled_by": 1.0116, "ballistic_conductance_along": {"[010]": {"in_quanta_of_2e2_over_h_per_nm_of_width": 3.45, "per_area_of_the_cross_section_per_fOhm_m2": 0.473, "the_bulk's_per_fOhm_m2": 0.486, "over_the_bulk's": 0.973, "quanta_with_the_chemical_potential_shifted_by_eV": {"-0.2": 2.88, "-0.1": 2.86, "+0.1": 3.82, "+0.2": 4.52}, "conductivity_over_the_bulk's_if_all_states_had_one_lifetime": 0.544}, "[001]": {"in_quanta_of_2e2_over_h_per_nm_of_width": 3.21, "per_area_of_the_cross_section_per_fOhm_m2": 0.44, "the_bulk's_per_fOhm_m2": 0.442, "over_the_bulk's": 0.995, "quanta_with_the_chemical_potential_shifted_by_eV": {"-0.2": 3.69, "-0.1": 3.32, "+0.1": 2.78, "+0.2": 3.01}, "conductivity_over_the_bulk's_if_all_states_had_one_lifetime": 0.458}}, "density_of_states_at_the_chemical_potential_per_eV_and_atom_of_the_conductor": 0.516, "the_bulk's_density_of_states": 0.273, "work_function_eV": 4.8, "excess_energy_eV_per_atom": 0.428, "excess_energy_per_nominal_surface_J_m2": 1.27}, "PBEsol+SOC": {"lengths_scaled_by": 0.9943, "ballistic_conductance_along": {"[010]": {"in_quanta_of_2e2_over_h_per_nm_of_width": 3.53, "per_area_of_the_cross_section_per_fOhm_m2": 0.493, "the_bulk's_per_fOhm_m2": 0.492, "over_the_bulk's": 1.0, "quanta_with_the_chemical_potential_shifted_by_eV": {"-0.2": 3.09, "-0.1": 2.93, "+0.1": 3.21, "+0.2": 3.59}, "conductivity_over_the_bulk's_if_all_states_had_one_lifetime": 0.558}, "[001]": {"in_quanta_of_2e2_over_h_per_nm_of_width": 3.16, "per_area_of_the_cross_section_per_fOhm_m2": 0.441, "the_bulk's_per_fOhm_m2": 0.462, "over_the_bulk's": 0.954, "quanta_with_the_chemical_potential_shifted_by_eV": {"-0.2": 4.1, "-0.1": 3.55, "+0.1": 1.94, "+0.2": 2.09}, "conductivity_over_the_bulk's_if_all_states_had_one_lifetime": 0.42}}, "density_of_states_at_the_chemical_potential_per_eV_and_atom_of_the_conductor": 0.505, "the_bulk's_density_of_states": 0.261}}, "agreement_on_the_conductance_per_area": {"[010]": {"range_across_methods_as_percent_of_their_mean": 12, "it_is": "within 3% of the bulk's in at least one method"}, "[001]": {"range_across_methods_as_percent_of_their_mean": 9, "it_is": "within 3% of the bulk's in at least one method"}}, "inside_the_film": {"about": "In r²SCAN. The shares of the conductance along [010] weigh each state by its projections on the atoms' spheres, which favour d orbitals.", "layers": 8, "spacings_of_the_top_layers_in_the_bulk_and_here_A": [[0.967, 0.887], [0.033, -0.088], [0.967, 1.044]], "percent_of_the_conductance_by_layer_from_the_top": [["Si", 8.2], ["Pd", 17.2], ["Pd", 17.6], ["Si", 7.0], ["Si", 7.0], ["Pd", 17.6], ["Pd", 17.2], ["Si", 8.2]]}, "structure_in_r²SCAN": {"repeat_A": [[3.4497, 0.0, 0.0], [0.0, 6.1375, 0.0]], "currents'_directions": {"[010]": [1.0, 0.0, 0.0], "[001]": [0.0, 1.0, 0.0]}, "atoms_A": [["Si", 2.587, 6.545, 7.654], ["Pd", 2.587, 4.308, 8.541], ["Pd", 0.862, 8.011, 8.453], ["Si", 0.862, 5.686, 9.497], ["Si", 2.587, 8.754, 10.303], ["Pd", 2.587, 4.943, 11.347], ["Pd", 0.862, 7.377, 11.259], ["Si", 0.862, 3.476, 12.146]]}, "run_times": ["r²SCAN relaxation of a bulk crystal, in VASP, 2 runs (8 atoms): 133 to 293 s each on 16 vCPUs (AMD EPYC).", "r²SCAN bands of a bulk crystal, in VASP (8 atoms): 978 s on 32 vCPUs (AMD EPYC).", "PBEsol relaxation of a bulk crystal, in VASP, 2 runs (8 atoms): 43 to 218 s each on 16 vCPUs (Intel Xeon).", "PBEsol bands of a bulk crystal, in VASP (8 atoms): 445 s on 32 vCPUs (AMD EPYC).", "RPBE relaxation of a bulk crystal, in VASP, 2 runs (8 atoms): 90 to 262 s each on 16 vCPUs (AMD EPYC, Intel Xeon).", "RPBE bands of a bulk crystal, in VASP (8 atoms): 380 s on 32 vCPUs (AMD EPYC).", "PBEsol bands with spin–orbit coupling of a bulk crystal, in VASP (8 atoms): 1,431 s on 32 vCPUs (AMD EPYC).", "PBEsol relaxation of a film, in VASP, 2 runs (8 atoms): 96 to 150 s each on 16 vCPUs (AMD EPYC, Intel Xeon).", "r²SCAN relaxation of a film, in VASP (8 atoms): 502 s on 16 vCPUs (AMD EPYC).", "r²SCAN single point of a film, in VASP, 2 runs (8 atoms): 173 to 325 s each on 16 vCPUs (AMD EPYC).", "r²SCAN bands of a film, in VASP (8 atoms): 1,528 s on 16 vCPUs (AMD EPYC).", "r²SCAN single point of a bulk crystal, in VASP (8 atoms): 409 s on 16 vCPUs (AMD EPYC).", "PBEsol bands of a film, in VASP (8 atoms): 808 s on 16 vCPUs (AMD EPYC).", "PBEsol single point of a bulk crystal, in VASP (8 atoms): 132 s on 16 vCPUs (AMD EPYC).", "RPBE bands of a film, in VASP (8 atoms): 614 s on 16 vCPUs (AMD EPYC).", "RPBE single point of a bulk crystal, in VASP (8 atoms): 120 s on 16 vCPUs (AMD EPYC).", "PBEsol bands with spin–orbit coupling of a film, in VASP (8 atoms): 2,762 s on 16 vCPUs (Intel Xeon)."]}